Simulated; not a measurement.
{"formula": "Ce5Cu19P12", "space_group": "P31m", "property": "Bader charges", "method": {"name": "r²SCAN, with Bader's analysis of the density", "program": "our DFT code", "known_error": "In our tests on over 100 crystals, our DFT code's and VASP's mean charges of an element differed by 0.01 e in the median, and by about 0.3 e at most, in perchlorates, where our DFT code's match a calculation with all the electrons."}, "notes": ["Sites are numbered by element in the order of the structure's list, and are given only where an element's atoms differ by 0.05 e or more.", "A Bader charge is not an oxidation state: in a salt it's usually smaller, and in an alloy it also counts how the atoms share the space.", "Our own script averages the atoms' charges, and gives any maximum of the density on a bond between two like atoms of a non-metal or metalloid to those atoms.", "Electrons between the atoms, as in an electride, count as an atom's unless the density has a maximum there.", "The remaining notes are on the crystal's structure and ground state.", "r²SCAN leaves the 4f electron of trivalent Ce at the Fermi level, which can make an insulator a metal. A partly filled 4f shell has several states in r²SCAN, and a calculation can end in one that is up to 0.1 eV per atom above the lowest.", "r²SCAN can give a metal moments that are too large, or that the real one lacks, and can choose the wrong order."], "caution": "The crystal's structure or ground state is in some doubt; see the notes after the results.", "structure": {"cell": {"a": 12.646, "c": 3.932}, "sites": [["Ce", "2b", "1/3", "2/3", 0], ["Ce", "3c", 0.1904, 0, 0.4903], ["Cu", "1a", 0, 0, 0.9847], ["Cu", "3c", 0.5447, 0, 0.1338], ["Cu", "3c", 0.7127, 0, 0.5007], ["Cu", "6d", 0.1196, 0.4797, 0.5173], ["Cu", "6d", 0.1716, 0.7921, 0.9848], ["P", "3c", 0.3663, 0, 0.0004], ["P", "3c", 0.8232, 0, 0.9966], ["P", "6d", 0.1731, 0.6907, 0.4876]], "relaxed_in": "r²SCAN", "starting_structure": "a calculated one from the Materials Project"}, "values": {"mean_charges_e": {"Ce": 1.58, "Cu": 0.21, "P": -0.98}, "charges_of_unlike_sites_e": {"Ce1": 1.61, "Ce2": 1.56, "Cu1": -0.19, "Cu2": 0.34, "Cu3": 0.22, "Cu4": 0.21, "Cu5": 0.2, "P1": -0.96, "P2": -1.07, "P3": -0.95}, "mean_basin_volumes_Å3": {"Ce": 19.1, "Cu": 12.1, "P": 18.2}}, "ground_state": {"method": "r²SCAN", "program": "our DFT code", "energy_above_hull_meV_per_atom": 20, "magnetic_order": "ferrimagnetic", "kind_of_order_is_decided_in_this_method": false}, "notes_on_the_results": {"notes": ["The remaining notes are on the crystal's structure and ground state.", "The crystal's relaxation began in space group P-62m with 36 atoms in the primitive cell, and didn't keep that symmetry.", "The magnetic order is undecided, since the lowest states are too close to rank with confidence."]}, "run_times": {"this_property": ["Our DFT code, r²SCAN single point with Bader charges (72 atoms, 160 k-points, spin-polarised): 3.1 h on 16 vCPUs (AMD EPYC)."]}}